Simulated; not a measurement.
{"formula": "Ni4AlAs3", "space_group": "P-6m2", "property": "optical response and colour of a metal", "method": {"name": "r²SCAN", "program": "dft", "known_error": "In our tests on 21 metals, its reflectance near 633 nm missed the measured one by 4 percentage points in the median, but by 19 to 28 in copper, TiN and AuAl₂, and in an earlier test by 38 in VN."}, "notes": ["The spectrum is that of independent particles, without local fields or spin–orbit coupling. The free electrons' damping isn't calculated, but taken as 0.1 eV. The transitions between bands are smeared by 0.1 eV, and their lifetimes, which would smooth peaks and dips, are left out.", "A reflectance is a flat surface's at normal incidence, and the colour is that of its mirror reflection in daylight. They and ε are means over polarisations. The film is free-standing and has that mean ε, and the sunlight is AM1.5G. The sphere is far smaller than the wavelength, and a value for a range is a mean over photon energy.", "The lowest plasmon is taken as the first energy at which ε₁ rises through zero with an ε₂ under 2, or under 5 if that zero is sharp. The strongest peak of energy loss can lie far higher. Over 8 eV ε₁ often grazes zero, so the plasmon can be many eV wide, and another zero could have counted. Its energy hasn't been tested against measurement."], "values": {"unscreened_plasma_energy_of_free_electrons_eV": 5.49, "least_unscreened_plasma_energy_over_polarisations_eV": 3.78, "polarisation_of_plasmon_and_onset": "across c", "lowest_plasmon_eV": 19.35, "interband_onset_eV": null, "reflectance_percent": {"450 nm": 46, "550 nm": 59, "633 nm": 58, "650 nm": 59}, "permittivity_at_633_nm": {"ε1": -5.2, "ε2": 18}, "interband_ε2": {"0.5 eV": 78, "0.75 eV": 44, "1 eV": 30, "1.25 eV": 21, "1.5 eV": 19, "2 eV": 17, "3 eV": 9.6, "5 eV": 9.1}, "plasmonic_quality_−ε1/ε2_at_633_nm": 0.29, "colour_CIELAB": {"L*": 81, "a*": -4, "b*": 11, "C*": 11}, "sunlight_absorbed_by_an_opaque_piece_percent": 37, "daylight_through_a_10_nm_film_percent": 28, "width_of_hyperbolic_range_eV": 0.0, "absorption_of_a_small_sphere_in_water_um2_per_um3": {"400 to 700 nm": 19, "700 to 1350 nm": 5.5}, "mean_interband_ε2_from_800_to_2500_nm": 35}, "structure": {"cell": {"a": 3.623, "c": 9.796}, "sites": [["Ni", "2g", 0, 0, 0.1267], ["Ni", "2g", 0, 0, 0.3744], ["Al", "1c", "1/3", "2/3", 0], ["As", "1d", "1/3", "2/3", 0.5], ["As", "2i", "2/3", "1/3", 0.2378]], "relaxed_in": "r²SCAN", "starting_structure": "a calculated one from the Materials Project"}, "ground_state": {"method": "r²SCAN", "program": "dft", "energy_above_hull_meV_per_atom": 68, "magnetic_order": "none"}, "notes_on_the_results": {"notes": ["The free electrons' plasma energy is 5.49 eV (6.2 across c and 3.8 along c). The plasmon is given for light polarised across c, where the crystal conducts best. That polarisation's ε₁ first rises through zero at 3.15 eV, but with an ε₂ of 9.1 that is too damped to count as a plasmon. The lowest zero that is sharp, or has little loss, is the plasmon at 19.35 eV.", "Up to 8 eV, the mean ε₂ of the transitions between bands has a local peak of 16 at 3.8 eV. For light polarised across c, the ε₂ of the transitions between bands is already over 1 at 0.3 eV, the lowest energy that is looked at, so no onset is given. A clear window, in which it stays under 1 just above the plasmon, is looked for only where the plasmon lies under 5 eV.", "At 633 nm, by axis, ε is −8.9 + 19i across c and 2.2 + 16i along c. Depending on the polarisation, it reflects 63% across c and 48% along c, a contrast of 16 points by the unrounded values.", "Between 0.5 and 5 eV, a small sphere of it in water absorbs with its most prominent peak at 3.04 eV, where its cross-section for each volume is 28 μm² per μm³ and ε is −1.3 + 9.1i for the polarisation that absorbs most. By 5 eV that cross-section has risen further, to 58. The sphere's plasmon needs ε₁ near −3.5 and a small ε₂.", "From 1.42 eV to 2.25 eV, ε₁ is negative for one polarisation and positive for another, and that is the widest of several such stretches. But to count as hyperbolic it has to be larger in size than ε₂ in both, and no such range is 0.05 eV wide. Within that stretch it comes nearest at 2.04 eV, where ε is −8.6 + 18i across c and 2.4 + 16i along c."]}, "run_times": {"this_property": ["r²SCAN single point with independent-particle optics (8 atoms, 720 k-points, 118 bands, k·p interpolation between the k-points): 1.8 min on 4 vCPUs (Intel Xeon)."]}}